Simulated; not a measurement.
{"formula": "BaY4Si5O17", "space_group": "P2_1/m", "property": "point defect", "of": {"defect": "La on Ba's site"}, "method": {"name": "HSE06 supercell at one k-point, with the atoms held where r²SCAN left them after a search in PBEsol, and corrected for its size", "program": "VASP 6.6.1, with our DFT code for the band gap and the permittivities, and pydefect 0.10.1 for the correction", "known_error": "Twenty donors' levels were 0.13 eV from measured ones on average, but the eight deeper than 0.1 eV were 0.3 off and the worst 1.2."}, "notes": ["Charges from +1 to −1 were calculated, in a supercell of 162 atoms whose images lie 10.0 Å apart. There, at one mean-value k-point, away from Γ, VASP relaxed eleven defect structures with PBEsol, and then, with r²SCAN, the best at each charge that the defect held. A relaxation stops, often at its first step in the second functional, once it is predicted to gain under 4 meV more in the first or 8 meV in the second, and that gain is counted. One that runs out of steps may have up to 50 meV left. The size correction (after Kumagai and Oba) uses a static permittivity of 8.8 to 10.8 by axis.", "Where La has a partly filled d or f shell, its levels are less sure, since its structures and spins come from semilocal functionals, and a hybrid too can misplace such a shell.", "Only the nearest neighbours are listed, so longer bonds may be left out.", "The remaining notes are on the crystal's structure and ground state.", "The gap in r²SCAN is typically 20 to 30% too narrow, by our tests."], "caution": "Some of these results are doubtful; see the notes after them.", "values": {"host_band_gap_eV": 6.64, "stable_charges": [1, 0, -1], "transition_levels": [{"charges": "+1/0", "above_valence_band_eV": 5.85, "below_conduction_band_eV": 0.8}, {"charges": "0/-1", "above_valence_band_eV": 6.59, "below_conduction_band_eV": 0.05}]}, "structure": {"cell": {"a": 5.542, "b": 19.794, "c": 6.881, "beta": 106.65}, "sites": [["Ba", "2e", 0.2433, 0.25, 0.3107], ["Y", "4f", 0.3011, 0.0389, 0.6182], ["Y", "4f", 0.3523, 0.6584, 0.0185], ["Si", "2e", 0.0644, 0.25, 0.7807], ["Si", "4f", 0.1968, 0.0608, 0.0956], ["Si", "4f", 0.2284, 0.6358, 0.4927], ["O", "2a", 0, 0, 0], ["O", "2e", 0.3559, 0.25, 0.9186], ["O", "2e", 0.8665, 0.25, 0.9142], ["O", "4f", 0.0184, 0.1837, 0.6304], ["O", "4f", 0.0437, 0.1284, 0.1151], ["O", "4f", 0.1031, 0.5635, 0.5188], ["O", "4f", 0.3624, 0.6735, 0.703], ["O", "4f", 0.3696, 0.0732, 0.9412], ["O", "4f", 0.3741, 0.0342, 0.3131], ["O", "4f", 0.4194, 0.6295, 0.3516]], "relaxed_in": "r²SCAN", "starting_structure": "a calculated one from the Materials Project"}, "ground_state": {"method": "r²SCAN", "program": "our DFT code", "energy_above_hull_meV_per_atom": 0, "magnetic_order": "none"}, "notes_on_the_results": {"notes": ["VASP then ran HSE06 on three of the defect's structures and on the perfect cell, with the atoms held. Those are the states that were stable in r²SCAN or might become so, with any other spin that lay lowest in PBEsol but that neither of the two could hold, and the hybrid hasn't tested any other charge. The valence-band top is the perfect cell's highest level, moved by r²SCAN's step from its k-point to the true top, and the gap of 6.6 eV is HSE06's by our DFT code.", "As the Fermi level rises through the gap, the defect's charge goes from +1 to 0, then −1. (+1/0) lies 5.85 eV above the valence-band top and 0.80 eV below the conduction-band bottom. (0/−1) lies 6.59 eV above the valence-band top and 0.05 eV below the conduction-band bottom.", "Counting from the valence-band top, the study from r²SCAN's energies, in the same gap, has (+1/0) at 5.73 eV; (0/−1) at 6.57 eV.", "At a charge of +1, it has 6 O at 2.46 to 2.70 Å, where Ba had 8 O at 2.68 to 3.11 Å (of which 2 O are now 3.32 Å away), and lies 0.3 Å off the site. At a charge of 0, with one unpaired electron and 89% of the atoms' spin on one La and two Y, it has 8 O at 2.49 to 3.30 Å, where Ba had 8 O at 2.68 to 3.11 Å, and lies 0.3 Å off the site. At a charge of −1, it has 7 O at 2.57 to 3.03 Å, where Ba had 8 O at 2.68 to 3.11 Å (of which 1 O is now 3.52 Å away).", "The level (0/−1) lies so near the conduction-band bottom that the charge −1 may not be stable. In the study in r²SCAN, the last electron at a charge of −1 is bound hardly more deeply, if at all, than one that traps itself in the perfect crystal, which gains 0.44 eV with its self-interaction avoided. So it may belong or pass to the host, and that charge may not be stable. HSE06 often makes so wide a gap too narrow, by a few tenths of an eV or, in the widest, by over 2 eV, so levels may lie further from one edge or both than is given, and one just inside the true gap may be missed."]}, "run_times": {"this_property": ["Our DFT code, r²SCAN single point (54 atoms, 12 k-points): 11 s on 16 vCPUs (AMD EPYC).", "Our DFT code, HSE06 single point with band energies (54 atoms, 10 k-points, bands at 2 k-points): 4.4 min on 32 vCPUs (AMD EPYC).", "Our DFT code, r²SCAN single point with band energies (54 atoms, 24 k-points, bands at 4 k-points): 20 s on 16 vCPUs (AMD EPYC).", "Our DFT code, r²SCAN DFPT Γ-point phonons, permittivity and Born charges with their ground state (54 atoms, 12 k-points, further k-points of its own for the field's response): 5.2 min on 16 vCPUs (AMD EPYC).", "pydefect, finite-size charge corrections, 12 runs: 3 to 4 s each on 4 vCPUs, summing to 38 s.", "Its runs, timed or not, include those on the perfect crystal, and the semilocal search for the defect's structures."]}}